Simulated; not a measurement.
{"formula": "Rb3La2ScTe6", "space_group": "C2/m", "property": "Bader charges", "method": {"name": "r²SCAN+rVV10, with Bader's analysis of the density", "program": "our DFT code", "known_error": "In our tests on over 100 crystals, our DFT code's and VASP's mean charges of an element differed by 0.01 e in the median, and by about 0.3 e at most, in perchlorates, where our DFT code's match a calculation with all the electrons."}, "notes": ["A Bader charge is not an oxidation state: in a salt it's usually smaller, and in an alloy it also counts how the atoms share the space.", "Our own script averages the atoms' charges, and gives any maximum of the density on a bond between two like atoms of a non-metal or metalloid to those atoms.", "The values leave out spin–orbit coupling.", "The remaining notes are on the crystal's structure and ground state.", "The gap in r²SCAN+rVV10 is typically 20 to 30% too narrow, by our tests.", "With spin–orbit coupling a gap in r²SCAN+rVV10 is usually too narrow, so it needn't be nearer the real one than the gap without."], "values": {"mean_charges_e": {"Rb": 0.78, "La": 1.75, "Sc": 1.74, "Te": -1.26}, "mean_basin_volumes_Å3": {"Rb": 30.1, "La": 23.8, "Sc": 12.5, "Te": 51.4}}, "structure": {"cell": {"a": 7.935, "b": 13.746, "c": 8.82, "beta": 107.53}, "sites": [["Rb", "2a", 0, 0, 0], ["Rb", "4g", 0, 0.3268, 0], ["La", "4h", 0, 0.1658, 0.5], ["Sc", "2d", 0, 0.5, 0.5], ["Te", "4i", 0.2575, 0, 0.7051], ["Te", "8j", 0.2231, 0.3441, 0.7023]], "relaxed_in": "r²SCAN+rVV10", "starting_structure": "a calculated one from the Alexandria database"}, "ground_state": {"method": "r²SCAN+rVV10", "program": "our DFT code", "energy_above_hull_meV_per_atom": 19, "magnetic_order": "none"}, "run_times": {"this_property": ["Our DFT code, r²SCAN+rVV10 single point with Bader charges (12 atoms, 100 k-points): 16 s on 16 vCPUs (Intel Xeon)."]}}